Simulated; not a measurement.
{"formula": "LaSc4Pd5", "space_group": "P4/mmm", "property": "orbital make-up of the electronic states", "method": {"name": "r²SCAN, with Löwdin's projections of the states", "program": "our DFT code", "known_error": "In our tests on 61 crystals, our DFT code and VASP agreed within 0.05 eV on a centre and 1 point on a share nine times in ten, but another choice of orbitals often changes a share by 10 to 60% of itself, and typically moves a centre by 0.1 eV, or by 0.3 for an early metal's d and 0.7 for a metal's p."}, "notes": ["Our DFT code projects the states on free atoms' orbitals, made orthogonal by Löwdin's method, and our own script averages over energy, so counts and shares are approximate.", "A shell's centre is the mean energy of the middle 80% of its filled states, over all its element's atoms, and its marks are the means around their 10% and 90% points. Its count includes its share of the bonds, so a formally empty shell has one too.", "Energies are from the Fermi level, and states are counted down to −12 eV, or −17 for La 5d and Sc 3d. A shell may have gaps between its marks, so its centre is a mean and needn't be a level. Weight in a distant band can pull a mark far out, and the centre too.", "Densities of states are of both spins, and are converged to about 5%, except beside narrow peaks and in dips. Those at the Fermi level are averaged over about 0.1 eV, so beside a steep edge they take in its tail.", "The rest of the states lies in shells that aren't named, such as most elements' outer s, or in no orbital, as between the atoms. Most metals' empty p shells aren't projected on, so their neighbours' counts and shares take in part of that weight.", "The d shells of La and Sc are wide enough to take in part of the neighbours' states, so their weight in the filled states and at the Fermi level can be too high.", "The f shell of La is empty in the free atom, so its count is mixed in from other states, and its weight in the filled states and at the Fermi level depends much on the projection."], "structure": {"cell": {"a": 3.346, "c": 16.992}, "sites": [["La", "1a", 0, 0, 0], ["Sc", "2g", 0, 0, 0.2148], ["Sc", "2g", 0, 0, 0.4052], ["Pd", "1d", 0.5, 0.5, 0.5], ["Pd", "2h", 0.5, 0.5, 0.1303], ["Pd", "2h", 0.5, 0.5, 0.3136]], "relaxed_in": "r²SCAN", "starting_structure": "a calculated one from the Alexandria database"}, "values": {"filled_shells": {"La 5d": {"electrons_per_atom": 2.2, "centre_eV": -1.97, "lower_mark_eV": -4.3, "upper_mark_eV": -0.2}, "La 4f": {"electrons_per_atom": 0.2, "centre_eV": -1.8, "lower_mark_eV": -3.9, "upper_mark_eV": -0.2}, "Sc 3d": {"electrons_per_atom": 1.7, "centre_eV": -2.46, "lower_mark_eV": -4.5, "upper_mark_eV": -0.3}, "Pd 4d": {"electrons_per_atom": 9.3, "centre_eV": -3.61, "lower_mark_eV": -4.5, "upper_mark_eV": -2.5}}, "states_at_the_fermi_level_per_eV_per_atom": 0.52, "mean_states_per_eV_per_atom_in_ranges_from_the_fermi_level": {"−1.5 to 0 eV": 0.52, "−0.3 to 0 eV": 0.56, "0 to 0.3 eV": 0.62, "0 to 1.5 eV": 1.07}, "shares_at_the_fermi_level_percent": {"Sc 3d": 44, "La 5d": 17, "Pd 4d": 12, "La 4f": 2, "the rest": 26}, "states_at_the_fermi_level_per_eV_per_atom_of_its_element": {"La 5d": 0.87, "La 4f": 0.079, "Sc 3d": 0.57, "Pd 4d": 0.13}}, "ground_state": {"method": "r²SCAN", "program": "our DFT code", "energy_above_hull_meV_per_atom": 18, "magnetic_order": "none"}, "notes_on_the_results": {"notes": ["Within 1.5 eV of the Fermi level the density of states, per eV and atom and averaged over about 0.1 eV, is highest (1.57) at +1.05 eV. Within 1.5 eV of the Fermi level it is lowest (0.36) at −0.95 eV."]}, "run_times": {"this_property": ["Our DFT code, r²SCAN single point with density of states (10 atoms, 363 k-points, 1,600-point k-mesh for the density of states): 25 s on 16 vCPUs (AMD EPYC)."]}}